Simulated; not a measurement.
{"formula": "La2NiCu3Sb4", "space_group": "P-4m2", "property": "Mössbauer parameters", "of": {"nucleus": "121Sb"}, "method": {"name": "r²SCAN", "program": "dft", "known_error": "In our tests its isomer shifts missed 16 measured ones by 0.5 mm/s on average, and its quadrupole couplings missed 83 measured ones of various elements, three of them Sb's, by 10% in the median."}, "notes": ["The parameters are for atoms at rest. Velocities are for the γ ray of 37.13 keV. The coupling is eQVzz, for the ground level's tabulated quadrupole moment Q of −543 mb (Stone, IAEA, INDC(NDS)-0833, 2021). A site's number counts its element's sites in the structure's order.", "The isomer shift is against InSb, from the density at the nucleus by a straight line that is fitted to the measured shifts of 16 sites. In our tests that line put InSb itself at +0.47 mm/s, and not at zero. How well it ranks similar crystals hasn't been tested.", "Spin–orbit coupling is left out, which can move the gradients at and beside Sb. In our tests it moved some heavy elements' by next to nothing, and Bi's in Bi₂Se₃ by over half."], "structure": {"cell": {"a": 4.568, "c": 10.299}, "sites": [["La", "2g", 0, 0.5, 0.2324], ["Ni", "1a", 0, 0, 0], ["Cu", "1b", 0.5, 0.5, 0], ["Cu", "2g", 0, 0.5, 0.6312], ["Sb", "1c", 0.5, 0.5, 0.5], ["Sb", "1d", 0, 0, 0.5], ["Sb", "2g", 0, 0.5, 0.8763]], "relaxed_in": "r²SCAN", "starting_structure": "a calculated one from the Alexandria database"}, "values": {"sites": {"Sb1": {"isomer_shift_mm_per_s": -1.02, "quadrupole_coupling_mm_per_s": 9.49, "Vzz_1e21_V_per_m2": -21.6, "asymmetry": 0, "Vzz_axis": "along c"}, "Sb2": {"isomer_shift_mm_per_s": -1.0, "quadrupole_coupling_mm_per_s": 9.56, "Vzz_1e21_V_per_m2": -21.8, "asymmetry": 0, "Vzz_axis": "along c"}, "Sb3": {"isomer_shift_mm_per_s": 2.28, "quadrupole_coupling_mm_per_s": 1.83, "Vzz_1e21_V_per_m2": -4.16, "asymmetry": 0.41, "Vzz_axis": "at right angles to c"}}, "mean_isomer_shift_mm_per_s": 0.63}, "ground_state": {"method": "r²SCAN", "program": "dft", "energy_above_hull_meV_per_atom": 86, "magnetic_order": "none"}, "notes_on_the_results": {"notes": ["By Löwdin's projections, Sb1's valence shell holds 1.72 s and 3.65 p electrons, of which the p orbital along the axis of Vzz holds 1.38 electrons, and the two across it 1.13 each on average; Sb2's valence shell holds 1.72 s and 3.65 p electrons, of which the p orbital along the axis of Vzz holds 1.39 electrons, and the two across it 1.13 each on average; Sb3's valence shell holds 1.55 s and 3.94 p electrons, of which the p orbital along the axis of Vzz holds 1.32 electrons, and the two across it 1.31 each on average. These counts move charge from anions to cations, so they compare only between sites with like neighbours, and to about 0.03 electron. In our tests such counts followed large changes of a gradient, but not always those of about 10%. In a few test crystals an s electron was worth about −19 mm/s of shift, and a p electron +1."]}, "run_times": {"this_property": ["r²SCAN single point with electric field gradients, 2 runs (10 atoms): 15 s (968 k-points) and 39 s (1,960 k-points) on 16 vCPUs (AMD EPYC).", "r²SCAN single point (10 atoms, 432 k-points): 95 s on 4 vCPUs (Intel Xeon).", "Together these used 21 vCPU-minutes."]}}